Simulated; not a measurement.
{"formula": "MgNiGe2O6", "space_group": "C2/c", "property": "relaxed structure and formation energy", "method": {"name": "r²SCAN+U (U = 2.4 eV on Ni)", "program": "dft", "known_error": "On oxides and halides with a U in our tests, it missed measured formation enthalpies by 0.03 eV per atom and volumes by 1% on average. Its competing phases and elements may have used any of our builds. Put on one zero, their energies agreed within 0.13 meV per atom in nine of ten, but about one magnetic run in fifty ended in another state."}, "notes": ["A learned potential took the relaxation's first steps, and DFT finished it. No distortion of lower symmetry was looked for, except any that an order of spins or orbitals brings, so the crystal may be unstable against one.", "The hull is built from a list of measured and predicted phases of these elements, in the same method. Most of those were relaxed by a learned potential and then loosely by DFT, which in a few left the potential's cell as it was.", "The energies of the metals with a U, and of O₂, F₂ and Cl₂, each have a shift that is fitted to measured formation enthalpies.", "A label such as O1 counts that element's sites, in the structure's order.", "The formation energy is relative to hcp Mg, Ni's fitted energy, diamond Ge and O₂'s fitted energy.", "The relaxed crystal is itself among the listed phases, one from the Materials Project.", "Its gap is called direct or indirect in the zone of the magnetic cell, which is twice as large as the crystal's primitive cell and folds its bands.", "In our tests on oxides of divalent Mn or Ni, the gap in r²SCAN with a U was mostly too narrow, by up to 1.8 eV.", "r²SCAN+U can choose the wrong magnetic order, or give one to a crystal that really has none."], "values": {"formation_energy_eV_per_atom": -2.052, "energy_above_hull_meV_per_atom": 13, "band_gap_eV": 3.03, "gap_is_direct": true, "least_direct_gap_eV": 3.03, "density_g_per_cm3": 4.98, "volume_Å3_per_atom": 10.81, "magnetic_order": "antiferromagnetic", "kind_of_order_is_decided_in_this_method": true, "net_moment_μB_per_formula_unit": 0.0, "dimensions_of_bonding": 3, "is_polar": false, "nearest_neighbours_Å": {"Ge–O": 1.71, "Mg–O": 2.02, "Ni–O": 2.04}, "neighbours": {"Mg": "6 O (2 at 2.02, 2 at 2.08 and 2 at 2.19 Å) [MgO₆ octahedron, angles 82 to 98°]", "Ni": "6 O (2 at 2.04, 2 at 2.07 and 2 at 2.12 Å) [NiO₆ octahedron, angles 81 to 96°]", "Ge": "4 O at 1.71 to 1.81 Å [GeO₄ tetrahedron, angles 105 to 119°]", "O1": "1 Ge at 1.75 Å, 2 Ni at 2.07 and 2.12 Å and 1 Mg at 2.08 Å", "O2": "1 Ge at 1.71 Å, 1 Mg at 2.02 Å and 1 Ni at 2.04 Å", "O3": "2 Ge at 1.80 and 1.81 Å (117° apart) and 1 Mg at 2.19 Å"}, "shortest_distances_of_other_pairs_Å": {"Mg–Ni": 3.01, "Ni–Ni": 3.05, "Ge–Ge": 3.08, "Mg–Ge": 3.32, "Ni–Ge": 3.37}, "lowest_mixture_of_other_formulas": [{"formula": "MgNiGeO4", "space_group": "Imma", "share_of_atoms": 0.7, "formation_energy_eV_per_atom": -2.129, "structure_is_from": "Alexandria"}, {"formula": "GeO2", "space_group": "P4_2/mnm", "share_of_atoms": 0.3, "formation_energy_eV_per_atom": -1.917, "structure_is_from": "the Materials Project"}], "energy_above_that_mixture_meV_per_atom": 13}, "structure": {"cell": {"a": 9.601, "b": 8.891, "c": 5.153, "beta": 100.7}, "sites": [["Mg", "4e", 0, 0.2328, 0.25], ["Ni", "4e", 0, 0.5913, 0.25], ["Ge", "8f", 0.199, 0.0947, 0.7936], ["O", "8f", 0.1162, 0.4095, 0.1306], ["O", "8f", 0.1173, 0.2439, 0.6186], ["O", "8f", 0.1383, 0.0704, 0.1017]], "relaxed_in": "r²SCAN+U (U = 2.4 eV on Ni)", "before_relaxation": {"source": "a calculated one from the Materials Project", "space_group": "C2/c", "cell": {"a": 9.726, "b": 9.009, "c": 5.225, "beta": 101.08}, "sites": [["Mg", "4e", 0, 0.2315, 0.25], ["Ni", "4e", 0, 0.592, 0.25], ["Ge", "8f", 0.2, 0.095, 0.7904], ["O", "8f", 0.1151, 0.4093, 0.131], ["O", "8f", 0.1174, 0.2442, 0.6174], ["O", "8f", 0.139, 0.0699, 0.0972]]}}, "notes_on_the_results": {"notes": ["Through its 6 O, Mg shares edges with 3 Ni, and corners with 8 Ge. Through its 6 O, Ni shares edges with 3 Mg and 2 Ni, and corners with 6 Ge. Through its 4 O, Ge shares corners with 4 Mg, 3 Ni and 2 Ge (Ge–O–Ge 117°).", "Another structure of this formula, one from the Materials Project in space group P2_1/c, lies 12 meV per atom above the crystal.", "Occupations of the d shells' natural orbitals, out of 1 for each spin, with U = 2.4 eV on Ni: Ni, majority 1.00 × 3, 0.99 × 2 and minority 1.00 × 3, 0.13 × 2."]}, "run_times": {"relaxation_and_ground_state": ["The learned potential PET-OMat, first guess at the structure, which DFT may not use (20 atoms): 9 s on 4 vCPUs (AMD EPYC).", "r²SCAN+U single point, 9 runs: from 10 s (20 atoms, 48 k-points, spin-polarised) to 88 s (40 atoms, 96 k-points, spin-polarised) on 4 vCPUs, summing to 4.7 min.", "r²SCAN+U single point, 9 runs (spin-polarised, light settings): from 9 s (20 atoms, 64 k-points) to 16 s (40 atoms, 30 k-points) on 16 vCPUs (AMD EPYC), summing to 2.1 min.", "r²SCAN+U relaxation (20 atoms, 48 k-points, spin-polarised, 5 steps): 30 s on 4 vCPUs (Intel Xeon 6975P-C).", "r²SCAN+U single point with band energies (40 atoms, 96 k-points, bands at 46 k-points, spin-polarised): 4 s on one H100 GPU.", "r²SCAN+U single point with band energies, 2 runs (40 atoms, 96 k-points, spin-polarised): 2.9 min (bands at 10 k-points) and 3.5 min (bands at 15 k-points) on 4 vCPUs (Intel Xeon).", "Together these used 80 vCPU-minutes and 4 s of an H100."]}}